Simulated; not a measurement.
{"formula": "Zr(HPO3)2", "space_group": "P-3m1", "property": "refractive index and optical absorption", "method": {"name": "r²SCAN+rVV10 by independent particles, moved to HSE06's gap, without excitons, local fields, phonons or spin–orbit coupling", "program": "dft", "known_error": "In our tests on 54 crystals with direct gaps over 1.2 eV, it missed the refractive index measured below the gap by 3% on average, while Abbe numbers were about a quarter too high, and absorption near the edge was often only half the measured."}, "notes": ["Local fields would lower the index and the absorption most for light polarised perpendicular to its layers. In our tests on four layered semiconductors, that index less the one within the layers was 0.2 to 0.6 too high, so a large birefringence may be half the real one, and a small one many times too small or of the wrong sign.", "The onsets share the error of HSE06's gap. In our tests on 19 crystals other than halides to which it gave over 6 eV, HSE06 missed the measured gap, mostly an edge of absorption, by 0.65 eV on average, and was usually too narrow.", "The remaining notes are on the crystal's structure and ground state.", "The gap in r²SCAN+rVV10 is typically 20 to 30% too narrow, by our tests."], "caution": "The crystal's structure or ground state is in some doubt; see the notes after the results.", "values": {"refractive_index_at_long_wavelengths": 1.7, "electronic_permittivity": 2.9, "refractive_index_at_589_nm": 1.72, "refractive_index_at_589_nm_by_polarisation": {"across c": 1.75, "along c": 1.68}, "birefringence_at_long_wavelengths": 0.066, "birefringence_at_589_nm": 0.07, "abbe_number": 49, "onset_of_direct_absorption_at_1_per_μm_eV": 6.56, "onset_above_band_gap_eV": 0.51, "onset_of_direct_absorption_at_10_per_μm_eV": 6.86, "direct_absorption_at_589_nm_per_μm": 0, "efficiency_of_an_ideal_solar_cell_0.5_μm_thick_by_direct_absorption_percent": 0.0}, "structure": {"cell": {"a": 5.466, "c": 5.241}, "sites": [["Zr", "1a", 0, 0, 0], ["H", "2d", "1/3", "2/3", 0.4232], ["P", "2d", "1/3", "2/3", 0.6895], ["O", "6i", 0.1796, 0.8204, 0.7746]], "relaxed_in": "r²SCAN+rVV10", "starting_structure": "a measured one from the Crystallography Open Database"}, "ground_state": {"method": "r²SCAN+rVV10", "program": "dft", "energy_above_hull_meV_per_atom": 0, "magnetic_order": "none"}, "notes_on_the_results": {"notes": ["Every transition is moved up by 1.20 eV, which makes the least direct gap 6.05 eV, as in HSE06. That is also its band gap.", "The transition across r²SCAN+rVV10's least direct gap, at Γ, is forbidden or nearly so: its Kane energy 2|p|²/m is under 0.01 eV. The first transition at that point whose mean Kane energy is 1 eV or more lies 0.88 eV higher.", "Direct absorption that is under 1 per μm, but can still matter in a thick piece, begins at the least direct gap of 6.05 eV.", "Some polarisation reaches 1 per μm at 6.54 eV, and at 6.71 eV all of them do, a spread of 0.17 eV. By axis, it is first reached at 6.54 eV across c and 6.71 eV along c.", "Up to 13 eV, the mean ε₂, smoothed, has peaks of 3.0 at 7.1 eV, 4.6 at 7.6 eV, 3.7 at 10.3 eV and 3.0 at 11.3 eV.", "The remaining notes are on the crystal's structure and ground state.", "Its cell's c ends 6% shorter than in the measured structure from which it began. The calculation leaves out thermal and zero-point expansion."]}, "run_times": {"this_property": ["HSE06 single point with band energies (11 atoms, 48 k-points, bands at 1 k-point): 10 s on 16 vCPUs (AMD EPYC).", "r²SCAN+rVV10 single point with independent-particle optics, 2 runs (11 atoms, 150 k-points): 11 s (1 k-point for the optics, 26 empty bands) and 3.0 min (36 empty bands) on 4 vCPUs (AMD EPYC).", "Together these used 16 vCPU-minutes."]}}